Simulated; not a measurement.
{"formula": "Mn2AtBr3", "space_group": "P-3m1", "property": "effective masses", "method": {"name": "r²SCAN+U+rVV10 without spin–orbit coupling or phonons, as the bare bands' conductivity masses, averaged over each edge's carriers at 300 K", "program": "The DFT code and BoltzTraP2 26.3.1", "known_error": "We have no test on magnets, whose masses depend strongly on the functional and the U."}, "notes": ["A carrier's mass is the harmonic mean over directions.", "The distance to the next band is the least at one k-point, among the states within 0.1 eV of the edge.", "Spin–orbit coupling on its heavy atoms can change the masses markedly.", "Spin–orbit coupling splits a degenerate valence top, and can make the holes' density-of-states mass lighter.", "The moments are held in their order, which a real crystal may have lost at 300 K. Another order, even of nearly the same energy, can halve or double a heavy mass.", "Values are capped at 50 mₑ. A heavier mass is only rough, and the interpolation's noise can make it far too light.", "These masses can depend strongly on the U, and with the same U two codes differed by a quarter in one of our tests. Real carriers in such a crystal may hop as small polarons, which are left out.", "The remaining notes are on the crystal's structure and ground state.", "Nearly all the compounds of At from which the hull is built are copies of like elements' compounds, so a missing competing phase is likelier than usual.", "Spin–orbit coupling, left out unless a result names it, is strong in At. In our r²SCAN tests it raised four astatides' formation energies by 0.2 eV per At atom, lowered KAtF₄'s by as much, and narrowed the astatides' gaps by up to 0.9 eV.", "In our tests on five chlorides and bromides, the gap in r²SCAN with a U was up to 1.5 eV too narrow.", "With spin–orbit coupling a gap in r²SCAN+U+rVV10 is usually too narrow, so it needn't be nearer the real one than the gap without.", "r²SCAN+U+rVV10 can choose the wrong magnetic order, or give one to a crystal that really has none."], "caution": "The crystal's structure or ground state is in some doubt; see the notes after the results.", "structure": {"cell": {"a": 7.909, "c": 6.603}, "sites": [["Mn", "1a", 0, 0, 0], ["Mn", "3e", 0.5, 0, 0], ["At", "2d", "1/3", "2/3", 0.2845], ["Br", "6i", 0.1664, 0.8336, 0.7766]], "relaxed_in": "r²SCAN+U+rVV10 (U = 1.7 eV on Mn)", "starting_structure": "a guess, made by putting other elements into another crystal's structure, with its cell estimated from like compounds, by learned potentials and a fit to DFT's volumes"}, "values": {"electron_mass_mₑ": 1.8, "electron_masses_by_direction_mₑ": {"in the ab plane": 1.2, "along c": "over 50"}, "electron_density_of_states_mass_mₑ": 2.0, "effective_density_of_conduction_states_at_300_K_per_cm3": 7.3e+19, "distance_to_the_next_conduction_band_of_its_spin_eV": 0.06, "hole_mass_mₑ": 1.5, "hole_masses_by_direction_mₑ": {"in the ab plane": 0.99, "along c": "over 50"}, "hole_density_of_states_mass_mₑ": 3.0, "effective_density_of_valence_states_at_300_K_per_cm3": 1.3e+20, "distance_to_the_next_valence_band_of_its_spin_eV": 0.0}, "ground_state": {"method": "r²SCAN+U+rVV10", "program": "dft", "energy_above_hull_meV_per_atom": 0, "magnetic_order": "antiferromagnetic"}, "notes_on_the_results": {"notes": ["Electrons: 1.22 mₑ in the ab plane and 84 along c, with a harmonic mean of 1.81. Their density-of-states mass, with all bands and valleys, is 2.04 mₑ. At the edge's own wavevector, the next band of its spin lies 0.10 eV higher. Among the states within 0.1 eV of the edge, that vertical distance falls to about 0.06 eV.", "Holes: 0.99 mₑ in the ab plane and 96 along c, with a harmonic mean of 1.47. Their density-of-states mass, with all bands and valleys, is 2.99 mₑ. Two bands of one spin meet at the edge, to within 5 meV.", "The magnetic cell is twice as large as the crystal's primitive cell. That folds the bands, so the next band can be the same one, brought from another wavevector.", "The remaining notes are on the crystal's structure and ground state.", "The ground state's band edges weren't searched for again with spin–orbit coupling, so its gap with that may be too wide."]}, "run_times": {"this_property": ["r²SCAN+U+rVV10 single point with band energies, 5 runs (24 atoms, 75 k-points, spin-polarised): from 63 s (bands at 19 k-points) to 9.5 min (bands at 320 k-points) on 16 vCPUs (Intel Xeon), summing to 21 min.", "BoltzTraP2, band interpolation and Boltzmann transport (24 atoms, 14 bands, 147 irreducible k-points): 4 s on 4 vCPUs (AMD EPYC).", "Together these used 5.6 vCPU-hours."]}}